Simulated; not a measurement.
{"material": "CaSi on H-terminated diamond(110)", "family": "contacts to diamond", "design": {"semiconductor": "diamond", "face": "(110)", "contact": "CaSi", "termination": "H"}, "name": "CaSi on H-terminated diamond(110)", "semiconductor": "diamond", "semiconductor_face": "(110)", "contact": "CaSi", "contact_structure": "CrB type", "contact_space_group": "Cmcm", "spin": "none, so any magnetic order is left out", "terminating_element": "H", "segregated_element": null, "method": "Periodic cells of alternating semiconductor and contact, each with two interfaces and its own orientation of the contact, which takes the strain. The learned potential PET-MAD chose each cell's endings and arrangement. Our DFT code then relaxed all but the semiconductor's middle in r²SCAN (PAW, 480 eV). A barrier joins r²SCAN's Fermi level to the bulk's HSE06 band edges through the electrostatic potential in that middle, with spin–orbit coupling in the valence edge. It and the interface energy are means of the cell's two interfaces. The interface energy is against the bulk semiconductor and the strained contact, whose strain energy is the learned potential's, at the chemical potentials given, which are in the middle of any range that is left free, and against the pure element for any added atoms. That with no reservoir has each cell at the potentials that favour it least, of those that the two crystals allow. A relaxation has settled once its forces are under 0.12 eV/Å and the next step promises under 0.03 eV, or once they are under 0.35 eV/Å and two steps have gained under 0.03 eV.", "check_against_measurements": {"summary": "This method failed its comparison with measurements on such contacts. Against published hole barriers of 38 contacts on bare or terminated diamond, it was 0.62 eV off (root mean square), and 0.31 eV too high on average. The difference between two contacts or terminations was 0.66 eV off, which ties with the 0.67 eV of predicting none. Compounds and interface energies are unchecked. That comparison came before terminated faces were made to keep their order, and a rerun of most of those cases was no better. The calculated gap is 5.30 eV, against a measured 5.47 (as quoted by Baumann and Nemanich, Journal of Applied Physics 83, 2072, 1998). So these values are this method's, and aren't known to be a real contact's.", "properties": {}}, "notes": ["the interface energy includes the added atoms' binding, against their own gas or crystal, so it can be negative", "every interface is clean and at 0 K; the search lets the outer 3 to 4 Å of each crystal mix, which for a reactive metal can take up most or all of the contact, as that may be only 11 Å thick", "the search is short and can miss the lowest arrangement, and the barriers have no image lowering or band bending", "the k-mesh is shifted to leave out the zone's centre, so states at a band's very edge aren't sampled; a negative barrier means that the Fermi level lies in the band, and its size is rough", "VASP supplied the band edges' small steps from the k-mesh to the true extrema, and the spin–orbit shift", "each face has one terminating atom for each of its outer atoms, and the search favoured arrangements that keep that layer on it under the contact"], "caution": "Some of these results are doubtful; see the notes after them.", "electron_barrier_eV": 4.02, "hole_barrier_eV": 1.27, "hse06_band_gap_eV": 5.3, "interface_energy_J_per_m2": -0.24, "interface_energy_with_no_reservoir_J_per_m2": -0.24, "values_are": "means over the cells", "cells_without_a_result": 0, "barrier_standard_error_eV": 0.75, "barrier_standard_error_is": "from these cells' scatter", "chemical_potentials_against_the_elements_eV": {"C": 0.0, "Ca": -0.61, "Si": -0.61}, "cells": [{"contact_face": "(010)", "contact_strains_percent": [5.4, -4.1], "area_angstrom2": 53.8, "formula": "C168H24Ca18Si18", "electron_barrier_eV": 3.27, "hole_barrier_eV": 2.03, "interface_energy_J_per_m2": -0.36, "k_mesh": [6, 2, 1], "largest_force_eV_per_angstrom": 0.231, "relaxation_settled": true, "thickest_mixed_layer_angstrom": 0.0, "contact_atoms": 36, "contact_atoms_over_3.6_angstrom_from_the_semiconductors": 36, "structure_from_the_learned_potential": {"lattice_angstrom": [[2.518, 3.561, 0.0], [-10.071, 7.121, 0.0], [2.055, -4.154, 37.16]], "species": ["Ca", "Ca", "Ca", "Si", "Si", "Si", "Si", "Si", "Si", "Ca", "Ca", "Ca", "H", "H", "H", "H", "H", "H", "H", "H", "H", "H", "H", "H", "C", "C", "C", "C", "C", "C", "C", "C", "C", "C", "C", "C", "C", "C", "C", "C", "C", "C", "C", "C", "C", "C", "C", "C", "C", "C", "C", "C", "C", "C", "C", "C", "C", "C", "C", "C", "C", "C", "C", "C", "C", "C", "C", "C", "C", "C", "C", "C", "C", "C", "C", "C", "C", "C", "C", "C", "C", "C", "C", "C", "C", "C", "C", "C", "C", "C", "C", "C", "C", "C", "C", "C", "C", "C", "C", "C", "C", "C", "C", "C", "C", "C", "C", "C", "C", "C", "C", "C", "C", "C", "C", "C", "C", "C", "C", "C", "C", "C", "C", "C", "C", "C", "C", "C", "C", "C", "C", "C", "C", "C", "C", "C", "C", "C", "C", "C", "C", "C", "C", "C", "C", "C", "C", "C", "C", "C", "C", "C", "C", "C", "C", "C", "C", "C", "C", "C", "C", "C", "C", "C", "C", "C", "C", "C", "C", "C", "C", "C", "C", "C", "C", "C", "C", "C", "C", "C", "C", "C", "C", "C", "C", "C", "C", "C", "C", "C", "C", "C", "H", "H", "H", "H", "H", "H", "H", "H", "H", "H", "H", "H", "Ca", "Ca", "Ca", "Si", "Si", "Si", "Si", "Si", "Si", "Ca", "Ca", "Ca", "Ca", "Ca", "Ca", "Si", "Si", "Si", "Si", "Si", "Si", "Ca", "Ca", "Ca"], "cartesian_positions_angstrom": [[-1.866, 5.78, -13.444], [-5.228, 8.157, -13.441], [1.49, 3.404, -13.437], [-4.808, 5.192, -12.713], [-1.447, 2.814, -12.708], [-8.164, 7.563, -12.705], [-3.126, 4.003, -11.254], [-6.484, 6.381, -11.242], [0.23, 1.621, -11.239], [-3.548, 6.971, -10.535], [-0.186, 4.596, -10.527], [-6.903, 9.339, -10.514], [-8.802, 8.333, -7.818], [-5.038, 6.806, -7.817], [-3.758, 4.761, -7.813], [-6.295, 4.768, -7.819], [0.016, 3.245, -7.811], [-1.239, 1.196, -7.808], [-2.514, 3.244, -7.818], [-7.553, 10.386, -7.809], [-6.284, 8.305, -7.809], [-2.5, 6.819, -7.803], [-1.276, 4.749, -7.804], [-7.544, 6.805, -7.818], [-3.77, 5.356, -6.892], [1.267, 1.802, -6.894], [-7.545, 9.774, -6.893], [-5.029, 6.21, -6.894], [-6.291, 5.362, -6.896], [-6.287, 8.923, -6.897], [-1.252, 1.8, -6.891], [0.007, 2.651, -6.888], [-7.547, 6.214, -6.895], [-2.513, 2.651, -6.896], [-2.512, 6.21, -6.886], [-1.256, 5.361, -6.888], [-8.809, 8.01, -5.664], [1.263, 4.447, -5.661], [-3.774, 8.009, -5.668], [-7.549, 7.124, -5.664], [-5.032, 3.566, -5.662], [0.004, 0.004, -5.664], [-5.031, 7.12, -5.666], [0.002, 3.566, -5.661], [-3.772, 4.448, -5.662], [-6.287, 8.009, -5.666], [-2.514, 3.561, -5.664], [-1.258, 4.447, -5.665], [-7.551, 6.233, -4.402], [-8.811, 8.902, -4.404], [-1.256, 1.78, -4.402], [-2.516, 6.232, -4.406], [-7.551, 9.792, -4.407], [-3.771, 5.338, -4.403], [-5.031, 6.228, -4.406], [0.001, 2.671, -4.405], [-6.292, 8.902, -4.407], [-2.513, 2.671, -4.406], [-6.294, 5.34, -4.408], [-1.255, 5.341, -4.407], [-7.553, 7.121, -3.147], [-6.294, 8.011, -3.147], [-2.518, 7.121, -3.147], [-3.777, 4.451, -3.147], [-5.036, 7.121, -3.147], [-3.777, 8.011, -3.147], [-2.518, 3.561, -3.147], [-1.259, 4.451, -3.147], [-7.553, 10.682, -3.147], [-8.812, 8.011, -3.147], [0.0, 3.561, -3.147], [-1.259, 0.89, -3.147], [-6.294, 8.902, -1.888], [-7.553, 6.231, -1.888], [-3.777, 5.341, -1.888], [-2.518, 6.231, -1.888], [-6.294, 5.341, -1.888], [-5.036, 6.231, -1.888], [-1.259, 5.341, -1.888], [-2.518, 2.67, -1.888], [-8.812, 8.902, -1.888], [-7.553, 9.792, -1.888], [-1.259, 1.78, -1.888], [0.0, 2.67, -1.888], [-7.553, 7.121, -0.629], [-6.294, 8.011, -0.629], [-2.518, 7.121, -0.629], [-3.777, 4.451, -0.629], [-5.036, 7.121, -0.629], [-3.777, 8.011, -0.629], [-2.518, 3.561, -0.629], [-1.259, 4.451, -0.629], [-7.553, 10.682, -0.629], [-8.812, 8.011, -0.629], [0.0, 3.561, -0.629], [1.259, 4.451, -0.629], [-6.294, 8.902, 0.629], [-7.553, 6.231, 0.629], [-3.777, 5.341, 0.629], [-2.518, 6.231, 0.629], [-6.294, 5.341, 0.629], [-5.036, 6.231, 0.629], [-1.259, 5.341, 0.629], [-2.518, 2.67, 0.629], [-8.812, 8.902, 0.629], [-7.553, 9.792, 0.629], [-1.259, 1.78, 0.629], [0.0, 2.67, 0.629], [-7.553, 7.121, 1.888], [-6.294, 8.011, 1.888], [-2.518, 7.121, 1.888], [-3.777, 4.451, 1.888], [-5.036, 7.121, 1.888], [-3.777, 8.011, 1.888], [-2.518, 3.561, 1.888], [-1.259, 4.451, 1.888], [-7.553, 10.682, 1.888], [-8.812, 8.011, 1.888], [0.0, 3.561, 1.888], [1.259, 4.451, 1.888], [-6.294, 8.902, 3.147], [-7.553, 6.231, 3.147], [-3.777, 5.341, 3.147], [-2.518, 6.231, 3.147], [-6.294, 5.341, 3.147], [-5.036, 6.231, 3.147], [-1.259, 5.341, 3.147], [-2.518, 2.67, 3.147], [-8.812, 8.902, 3.147], [-7.553, 9.792, 3.147], [-1.259, 1.78, 3.147], [0.0, 2.67, 3.147], [-5.035, 7.122, 4.402], [-6.296, 8.007, 4.403], [-7.556, 7.12, 4.403], [-0.001, 3.561, 4.407], [-3.779, 8.014, 4.405], [-2.518, 3.556, 4.404], [1.258, 4.449, 4.402], [-5.038, 3.564, 4.406], [-8.813, 8.01, 4.401], [-1.263, 4.449, 4.405], [-3.774, 4.447, 4.402], [-10.071, 7.123, 4.404], [-6.295, 8.901, 5.657], [-7.553, 6.231, 5.659], [-5.03, 6.231, 5.658], [-6.291, 5.345, 5.66], [1.26, 1.778, 5.657], [-0.001, 2.667, 5.664], [-1.259, 1.774, 5.66], [-2.513, 2.67, 5.661], [-7.554, 9.793, 5.657], [-3.776, 5.337, 5.658], [-2.518, 6.228, 5.66], [-1.254, 5.342, 5.661], [-7.555, 7.118, 6.918], [-3.776, 4.446, 6.913], [-8.813, 8.01, 6.913], [-5.034, 7.121, 6.913], [-2.517, 3.56, 6.914], [-6.295, 8.009, 6.914], [-0.003, 3.562, 6.918], [2.516, 3.562, 6.914], [-5.038, 3.561, 6.917], [1.256, 4.449, 6.917], [-1.262, 4.45, 6.915], [-3.779, 8.013, 6.913], [-7.554, 6.221, 8.175], [1.257, 1.784, 8.17], [-5.037, 6.227, 8.17], [-7.556, 9.79, 8.172], [-0.002, 2.665, 8.174], [-3.78, 5.342, 8.171], [-2.52, 6.224, 8.174], [-6.298, 8.905, 8.172], [-2.519, 2.663, 8.167], [-1.26, 1.784, 8.174], [-6.293, 5.345, 8.172], [-1.26, 5.345, 8.171], [-7.553, 7.138, 9.398], [-8.81, 7.987, 9.394], [-5.035, 7.142, 9.396], [-0.0, 0.021, 9.399], [0.0, 3.582, 9.399], [-6.297, 7.99, 9.398], [-3.774, 7.989, 9.397], [1.259, 4.43, 9.399], [-1.259, 4.432, 9.398], [-5.038, 3.576, 9.403], [-3.778, 4.424, 9.399], [-2.515, 3.579, 9.394], [-7.567, 6.526, 10.313], [-8.799, 8.595, 10.311], [-2.515, 2.964, 10.308], [-5.024, 6.545, 10.318], [-1.268, 1.472, 10.318], [-3.788, 5.043, 10.31], [-6.287, 5.028, 10.316], [-6.307, 8.583, 10.319], [-7.547, 10.114, 10.323], [-0.001, 2.983, 10.319], [-1.248, 5.029, 10.318], [-2.521, 6.543, 10.325], [-3.168, 4.0, 13.024], [-6.522, 6.375, 13.038], [0.186, 1.628, 13.045], [-0.231, 4.602, 13.749], [-3.588, 6.966, 13.746], [-6.944, 9.345, 13.764], [-1.91, 5.781, 15.211], [-5.263, 8.152, 15.218], [1.446, 3.408, 15.221], [-4.844, 5.185, 15.948], [-1.493, 2.819, 15.95], [-8.202, 7.562, 15.956], [-1.908, 5.78, 18.36], [-5.264, 8.153, 18.362], [1.45, 3.405, 18.362], [-4.845, 5.187, 19.108], [-8.201, 7.561, 19.112], [-1.488, 2.814, 19.108], [-3.166, 3.999, 20.555], [-6.522, 6.372, 20.558], [0.191, 1.626, 20.556], [-3.585, 6.967, 21.31], [-6.942, 9.341, 21.312], [-0.23, 4.595, 21.308]]}, "structure_relaxed_in_r2scan": {"lattice_angstrom": [[2.518, 3.561, 0.0], [-10.071, 7.121, 0.0], [2.064, -4.162, 37.117]], "species": ["Ca", "Ca", "Ca", "Si", "Si", "Si", "Si", "Si", "Si", "Ca", "Ca", "Ca", "H", "H", "H", "H", "H", "H", "H", "H", "H", "H", "H", "H", "C", "C", "C", "C", "C", "C", "C", "C", "C", "C", "C", "C", "C", "C", "C", "C", "C", "C", "C", "C", "C", "C", "C", "C", "C", "C", "C", "C", "C", "C", "C", "C", "C", "C", "C", "C", "C", "C", "C", "C", "C", "C", "C", "C", "C", "C", "C", "C", "C", "C", "C", "C", "C", "C", "C", "C", "C", "C", "C", "C", "C", "C", "C", "C", "C", "C", "C", "C", "C", "C", "C", "C", "C", "C", "C", "C", "C", "C", "C", "C", "C", "C", "C", "C", "C", "C", "C", "C", "C", "C", "C", "C", "C", "C", "C", "C", "C", "C", "C", "C", "C", "C", "C", "C", "C", "C", "C", "C", "C", "C", "C", "C", "C", "C", "C", "C", "C", "C", "C", "C", "C", "C", "C", "C", "C", "C", "C", "C", "C", "C", "C", "C", "C", "C", "C", "C", "C", "C", "C", "C", "C", "C", "C", "C", "C", "C", "C", "C", "C", "C", "C", "C", "C", "C", "C", "C", "C", "C", "C", "C", "C", "C", "C", "C", "C", "C", "C", "C", "H", "H", "H", "H", "H", "H", "H", "H", "H", "H", "H", "H", "Ca", "Ca", "Ca", "Si", "Si", "Si", "Si", "Si", "Si", "Ca", "Ca", "Ca", "Ca", "Ca", "Ca", "Si", "Si", "Si", "Si", "Si", "Si", "Ca", "Ca", "Ca"], "cartesian_positions_angstrom": [[-1.87, 5.786, -13.426], [-5.229, 8.16, -13.424], [1.487, 3.412, -13.423], [-4.809, 5.193, -12.662], [-1.45, 2.819, -12.66], [-8.165, 7.566, -12.657], [-3.13, 4.007, -11.252], [-6.489, 6.378, -11.25], [0.23, 1.633, -11.249], [-3.55, 6.967, -10.565], [-0.19, 4.608, -10.559], [-6.906, 9.346, -10.554], [-8.816, 8.329, -7.81], [-5.042, 6.799, -7.821], [-3.76, 4.762, -7.817], [-6.297, 4.773, -7.82], [0.013, 3.238, -7.812], [-1.24, 1.203, -7.812], [-2.52, 3.244, -7.817], [-7.555, 10.38, -7.804], [-6.284, 8.309, -7.807], [-2.501, 6.814, -7.811], [-1.271, 4.762, -7.809], [-7.54, 6.805, -7.813], [-3.769, 5.359, -6.902], [1.263, 1.799, -6.893], [-7.549, 9.77, -6.895], [-5.03, 6.209, -6.901], [-6.29, 5.357, -6.897], [-6.29, 8.919, -6.897], [-1.257, 1.798, -6.894], [0.004, 2.65, -6.891], [-7.548, 6.211, -6.897], [-2.516, 2.652, -6.899], [-2.514, 6.214, -6.896], [-1.256, 5.361, -6.894], [-8.809, 8.009, -5.667], [1.264, 4.447, -5.665], [-3.775, 8.008, -5.67], [-7.551, 7.124, -5.67], [-5.031, 3.565, -5.666], [0.005, 0.003, -5.667], [-5.032, 7.12, -5.672], [0.003, 3.565, -5.667], [-3.772, 4.449, -5.667], [-6.29, 8.006, -5.668], [-2.515, 3.561, -5.667], [-1.258, 4.447, -5.665], [-7.547, 6.233, -4.405], [-8.809, 8.902, -4.404], [-1.256, 1.781, -4.404], [-2.516, 6.23, -4.404], [-7.549, 9.79, -4.405], [-3.773, 5.341, -4.403], [-5.03, 6.231, -4.406], [0.003, 2.669, -4.404], [-6.288, 8.904, -4.407], [-2.514, 2.669, -4.403], [-6.29, 5.341, -4.405], [-1.257, 5.343, -4.404], [-7.553, 7.121, -3.147], [-6.294, 8.011, -3.147], [-2.518, 7.121, -3.147], [-3.777, 4.451, -3.147], [-5.036, 7.121, -3.147], [-3.777, 8.011, -3.147], [-2.518, 3.561, -3.147], [-1.259, 4.451, -3.147], [-7.553, 10.682, -3.147], [-8.812, 8.011, -3.147], [0.0, 3.561, -3.147], [-1.259, 0.89, -3.147], [-6.294, 8.902, -1.888], [-7.553, 6.231, -1.888], [-3.777, 5.341, -1.888], [-2.518, 6.231, -1.888], [-6.294, 5.341, -1.888], [-5.036, 6.231, -1.888], [-1.259, 5.341, -1.888], [-2.518, 2.67, -1.888], [-8.812, 8.902, -1.888], [-7.553, 9.792, -1.888], [-1.259, 1.78, -1.888], [0.0, 2.67, -1.888], [-7.553, 7.121, -0.629], [-6.294, 8.011, -0.629], [-2.518, 7.121, -0.629], [-3.777, 4.451, -0.629], [-5.036, 7.121, -0.629], [-3.777, 8.011, -0.629], [-2.518, 3.561, -0.629], [-1.259, 4.451, -0.629], [-7.553, 10.682, -0.629], [-8.812, 8.011, -0.629], [0.0, 3.561, -0.629], [1.259, 4.451, -0.629], [-6.294, 8.902, 0.629], [-7.553, 6.231, 0.629], [-3.777, 5.341, 0.629], [-2.518, 6.231, 0.629], [-6.294, 5.341, 0.629], [-5.036, 6.231, 0.629], [-1.259, 5.341, 0.629], [-2.518, 2.67, 0.629], [-8.812, 8.902, 0.629], [-7.553, 9.792, 0.629], [-1.259, 1.78, 0.629], [0.0, 2.67, 0.629], [-7.553, 7.121, 1.888], [-6.294, 8.011, 1.888], [-2.518, 7.121, 1.888], [-3.777, 4.451, 1.888], [-5.036, 7.121, 1.888], [-3.777, 8.011, 1.888], [-2.518, 3.561, 1.888], [-1.259, 4.451, 1.888], [-7.553, 10.682, 1.888], [-8.812, 8.011, 1.888], [0.0, 3.561, 1.888], [1.259, 4.451, 1.888], [-6.294, 8.902, 3.147], [-7.553, 6.231, 3.147], [-3.777, 5.341, 3.147], [-2.518, 6.231, 3.147], [-6.294, 5.341, 3.147], [-5.036, 6.231, 3.147], [-1.259, 5.341, 3.147], [-2.518, 2.67, 3.147], [-8.812, 8.902, 3.147], [-7.553, 9.792, 3.147], [-1.259, 1.78, 3.147], [0.0, 2.67, 3.147], [-5.039, 7.121, 4.406], [-6.295, 8.016, 4.409], [-7.554, 7.123, 4.408], [-0.002, 3.562, 4.404], [-3.78, 8.011, 4.406], [-2.518, 3.56, 4.407], [1.256, 4.453, 4.408], [-5.037, 3.559, 4.41], [-8.817, 8.012, 4.408], [-1.26, 4.451, 4.405], [-3.777, 4.452, 4.41], [-10.076, 7.118, 4.411], [-6.294, 8.902, 5.67], [-7.552, 6.23, 5.668], [-5.037, 6.232, 5.666], [-6.293, 5.34, 5.665], [1.26, 1.782, 5.668], [0.003, 2.675, 5.665], [-1.256, 1.784, 5.667], [-2.518, 2.669, 5.667], [-7.551, 9.791, 5.673], [-3.779, 5.345, 5.668], [-2.516, 6.228, 5.67], [-1.258, 5.339, 5.663], [-7.551, 7.123, 6.928], [-3.775, 4.45, 6.926], [-8.811, 8.013, 6.928], [-5.036, 7.121, 6.925], [-2.514, 3.562, 6.926], [-6.292, 8.015, 6.929], [0.004, 3.564, 6.925], [2.522, 3.559, 6.93], [-5.034, 3.558, 6.927], [1.266, 4.454, 6.928], [-1.256, 4.453, 6.923], [-3.775, 8.011, 6.925], [-7.552, 6.228, 8.192], [1.264, 1.783, 8.194], [-5.032, 6.229, 8.19], [-7.55, 9.791, 8.192], [0.006, 2.672, 8.192], [-3.774, 5.344, 8.19], [-2.515, 6.228, 8.191], [-6.294, 8.905, 8.19], [-2.516, 2.668, 8.19], [-1.254, 1.785, 8.194], [-6.292, 5.344, 8.191], [-1.258, 5.343, 8.186], [-7.547, 7.143, 9.421], [-8.81, 7.99, 9.422], [-5.032, 7.142, 9.417], [0.003, 0.016, 9.425], [0.001, 3.583, 9.42], [-6.289, 7.997, 9.423], [-3.77, 7.993, 9.419], [1.264, 4.433, 9.425], [-1.257, 4.437, 9.419], [-5.032, 3.575, 9.422], [-3.776, 4.434, 9.424], [-2.516, 3.581, 9.422], [-7.561, 6.544, 10.337], [-8.796, 8.589, 10.338], [-2.509, 2.973, 10.334], [-5.014, 6.553, 10.338], [-1.271, 1.466, 10.343], [-3.782, 5.043, 10.335], [-6.282, 5.018, 10.342], [-6.301, 8.586, 10.344], [-7.549, 10.109, 10.346], [-0.001, 2.999, 10.344], [-1.247, 5.02, 10.342], [-2.526, 6.547, 10.342], [-3.167, 3.997, 13.106], [-6.524, 6.376, 13.122], [0.19, 1.618, 13.118], [-0.232, 4.59, 13.805], [-3.585, 6.964, 13.806], [-6.944, 9.337, 13.808], [-1.908, 5.778, 15.213], [-5.264, 8.151, 15.219], [1.448, 3.405, 15.219], [-4.844, 5.183, 15.98], [-1.49, 2.811, 15.98], [-8.203, 7.558, 15.983], [-1.908, 5.779, 18.371], [-5.264, 8.152, 18.372], [1.448, 3.405, 18.372], [-4.845, 5.185, 19.133], [-8.202, 7.559, 19.132], [-1.489, 2.812, 19.132], [-3.167, 3.999, 20.548], [-6.524, 6.372, 20.548], [0.19, 1.625, 20.547], [-3.587, 6.966, 21.31], [-6.943, 9.339, 21.308], [-0.229, 4.591, 21.308]]}}, {"contact_face": "(111)", "contact_strains_percent": [6.6, 1.2], "area_angstrom2": 35.9, "formula": "C128H16Ca10Si10", "electron_barrier_eV": 4.78, "hole_barrier_eV": 0.52, "interface_energy_J_per_m2": -0.12, "k_mesh": [6, 6, 1], "largest_force_eV_per_angstrom": 0.143, "relaxation_settled": true, "thickest_mixed_layer_angstrom": 0.0, "contact_atoms": 20, "contact_atoms_over_3.6_angstrom_from_the_semiconductors": 20, "structure_from_the_learned_potential": {"lattice_angstrom": [[5.035, 3.561, 0.0], [-5.035, 3.561, 0.0], [-4.231, 0.049, 38.614]], "species": ["Ca", "Si", "Si", "Ca", "Ca", "Si", "H", "H", "H", "H", "H", "H", "H", "H", "C", "C", "C", "C", "C", "C", "C", "C", "C", "C", "C", "C", "C", "C", "C", "C", "C", "C", "C", "C", "C", "C", "C", "C", "C", "C", "C", "C", "C", "C", "C", "C", "C", "C", "C", "C", "C", "C", "C", "C", "C", "C", "C", "C", "C", "C", "C", "C", "C", "C", "C", "C", "C", "C", "C", "C", "C", "C", "C", "C", "C", "C", "C", "C", "C", "C", "C", "C", "C", "C", "C", "C", "C", "C", "C", "C", "C", "C", "C", "C", "C", "C", "C", "C", "C", "C", "C", "C", "C", "C", "C", "C", "C", "C", "C", "C", "C", "C", "C", "C", "C", "C", "C", "C", "C", "C", "C", "C", "C", "C", "C", "C", "C", "C", "C", "C", "C", "C", "C", "C", "C", "C", "C", "C", "C", "C", "C", "C", "H", "H", "H", "H", "H", "H", "H", "H", "Si", "Ca", "Ca", "Si", "Si", "Ca", "Ca", "Si", "Si", "Ca", "Ca", "Si", "Si", "Ca"], "cartesian_positions_angstrom": [[-1.56, 4.544, -16.2], [-4.568, 3.393, -15.995], [3.882, 3.351, -14.143], [0.812, 2.267, -13.943], [1.746, 5.918, -13.372], [-1.141, 4.662, -13.279], [-1.254, 4.774, -10.331], [2.528, 3.239, -10.33], [-0.004, 6.803, -10.332], [-2.506, 3.256, -10.319], [-1.256, 1.2, -10.324], [-0.006, 3.254, -10.32], [1.25, 4.75, -10.32], [1.269, 1.198, -10.321], [2.519, 2.648, -9.409], [-2.517, 2.648, -9.408], [0.0, 6.212, -9.41], [-1.258, 5.356, -9.406], [-1.257, 1.798, -9.408], [1.259, 5.356, -9.405], [1.258, 1.799, -9.407], [0.0, 2.653, -9.406], [2.517, 3.56, -8.18], [-2.518, 3.563, -8.178], [0.001, 0.003, -8.181], [-1.259, 4.446, -8.177], [-3.775, 4.448, -8.178], [3.776, 4.446, -8.178], [1.26, 4.446, -8.176], [-0.0, 3.562, -8.174], [2.517, 2.669, -6.918], [1.259, 1.778, -6.918], [-2.517, 2.67, -6.92], [-1.258, 5.34, -6.919], [0.002, 6.23, -6.921], [1.261, 5.341, -6.92], [-0.0, 2.667, -6.917], [-1.26, 1.778, -6.92], [-0.002, 0.0, -5.663], [0.002, 3.563, -5.661], [1.259, 4.453, -5.66], [2.517, 3.563, -5.661], [-1.256, 4.451, -5.66], [-3.776, 4.447, -5.661], [-2.515, 3.564, -5.662], [3.776, 4.45, -5.661], [-0.001, 6.232, -4.404], [0.0, 2.67, -4.404], [1.259, 1.778, -4.403], [-1.26, 5.342, -4.402], [2.516, 2.672, -4.404], [1.259, 5.342, -4.401], [-1.259, 1.78, -4.403], [-2.517, 2.672, -4.404], [-2.518, 3.561, -3.147], [1.259, 4.451, -3.147], [0.0, 0.0, -3.147], [-1.259, 4.451, -3.147], [0.0, 3.561, -3.147], [-1.259, 0.89, -3.147], [2.518, 3.561, -3.147], [1.259, 0.89, -3.147], [-1.259, 5.341, -1.888], [-2.518, 2.67, -1.888], [1.259, 1.78, -1.888], [0.0, 6.231, -1.888], [1.259, 5.341, -1.888], [0.0, 2.67, -1.888], [-1.259, 1.78, -1.888], [2.518, 2.67, -1.888], [0.0, 0.0, -0.629], [-1.259, 4.451, -0.629], [2.518, 3.561, -0.629], [1.259, 0.89, -0.629], [-2.518, 3.561, -0.629], [1.259, 4.451, -0.629], [0.0, 3.561, -0.629], [-1.259, 0.89, -0.629], [1.259, 1.78, 0.629], [0.0, 6.231, 0.629], [-1.259, 1.78, 0.629], [2.518, 2.67, 0.629], [-1.259, 5.341, 0.629], [-2.518, 2.67, 0.629], [1.259, 5.341, 0.629], [0.0, 2.67, 0.629], [2.518, 3.561, 1.888], [1.259, 0.89, 1.888], [0.0, 3.561, 1.888], [-1.259, 0.89, 1.888], [0.0, 0.0, 1.888], [-1.259, 4.451, 1.888], [-2.518, 3.561, 1.888], [1.259, 4.451, 1.888], [-1.259, 1.78, 3.147], [2.518, 2.67, 3.147], [1.259, 5.341, 3.147], [0.0, 2.67, 3.147], [1.259, 1.78, 3.147], [0.0, 6.231, 3.147], [-1.259, 5.341, 3.147], [-2.518, 2.67, 3.147], [-1.26, 4.452, 4.402], [-3.774, 4.452, 4.402], [0.002, 0.002, 4.403], [3.777, 4.451, 4.402], [1.256, 4.45, 4.402], [-2.517, 3.56, 4.404], [2.517, 3.561, 4.403], [-0.002, 3.56, 4.404], [1.259, 1.782, 5.66], [0.001, 6.232, 5.66], [-1.259, 1.78, 5.662], [-1.257, 5.342, 5.66], [2.519, 2.67, 5.661], [-2.518, 2.668, 5.661], [1.258, 5.34, 5.661], [-0.001, 2.669, 5.662], [-1.26, 0.891, 6.922], [-3.779, 4.454, 6.92], [-5.037, 3.561, 6.919], [-1.259, 4.452, 6.92], [-2.519, 3.561, 6.92], [0.0, 3.56, 6.921], [1.26, 4.452, 6.922], [2.519, 3.559, 6.921], [-1.257, 1.784, 8.181], [0.002, 2.669, 8.182], [-1.261, 5.344, 8.181], [1.26, 1.783, 8.182], [1.258, 5.345, 8.183], [-0.002, 6.23, 8.18], [-2.515, 2.668, 8.181], [2.517, 2.669, 8.182], [0.0, 3.582, 9.414], [0.002, 0.017, 9.413], [1.261, 4.434, 9.414], [-2.52, 3.581, 9.411], [-1.26, 4.432, 9.41], [-3.778, 4.434, 9.41], [3.778, 4.431, 9.408], [2.519, 3.58, 9.416], [-1.25, 1.477, 10.321], [2.513, 2.972, 10.328], [0.007, 2.985, 10.329], [-1.264, 5.028, 10.326], [1.262, 5.029, 10.333], [0.005, 6.55, 10.336], [-2.528, 2.994, 10.334], [1.253, 1.451, 10.337], [1.148, 1.603, 13.272], [3.292, 3.896, 13.363], [-0.816, 3.993, 13.928], [-3.879, 2.908, 14.121], [-0.46, 6.424, 15.982], [1.567, 1.712, 16.191], [2.515, 5.404, 16.764], [-0.457, 4.186, 17.008], [-2.146, 4.276, 18.804], [-0.077, 6.64, 18.983], [0.888, 3.228, 19.617], [-2.074, 2.028, 19.799], [1.272, 5.678, 21.594], [-1.704, 4.462, 21.838]]}, "structure_relaxed_in_r2scan": {"lattice_angstrom": [[5.035, 3.561, 0.0], [-5.035, 3.561, 0.0], [-4.257, 0.061, 38.493]], "species": ["Ca", "Si", "Si", "Ca", "Ca", "Si", "H", "H", "H", "H", "H", "H", "H", "H", "C", "C", "C", "C", "C", "C", "C", "C", "C", "C", "C", "C", "C", "C", "C", "C", "C", "C", "C", "C", "C", "C", "C", "C", "C", "C", "C", "C", "C", "C", "C", "C", "C", "C", "C", "C", "C", "C", "C", "C", "C", "C", "C", "C", "C", "C", "C", "C", "C", "C", "C", "C", "C", "C", "C", "C", "C", "C", "C", "C", "C", "C", "C", "C", "C", "C", "C", "C", "C", "C", "C", "C", "C", "C", "C", "C", "C", "C", "C", "C", "C", "C", "C", "C", "C", "C", "C", "C", "C", "C", "C", "C", "C", "C", "C", "C", "C", "C", "C", "C", "C", "C", "C", "C", "C", "C", "C", "C", "C", "C", "C", "C", "C", "C", "C", "C", "C", "C", "C", "C", "C", "C", "C", "C", "C", "C", "C", "C", "H", "H", "H", "H", "H", "H", "H", "H", "Si", "Ca", "Ca", "Si", "Si", "Ca", "Ca", "Si", "Si", "Ca", "Ca", "Si", "Si", "Ca"], "cartesian_positions_angstrom": [[-1.511, 4.527, -16.156], [-4.551, 3.381, -15.916], [3.864, 3.356, -14.118], [0.864, 2.282, -13.874], [1.749, 5.93, -13.24], [-1.173, 4.67, -13.248], [-1.262, 4.774, -10.333], [2.522, 3.239, -10.34], [-0.017, 6.801, -10.338], [-2.512, 3.266, -10.326], [-1.258, 1.205, -10.33], [-0.015, 3.258, -10.327], [1.234, 4.759, -10.332], [1.255, 1.222, -10.338], [2.512, 2.656, -9.416], [-2.528, 2.655, -9.416], [-0.011, 6.214, -9.415], [-1.268, 5.36, -9.412], [-1.266, 1.804, -9.414], [1.247, 5.365, -9.418], [1.249, 1.81, -9.416], [-0.011, 2.66, -9.412], [2.51, 3.569, -8.187], [-2.527, 3.569, -8.183], [-0.007, 0.009, -8.188], [-1.266, 4.451, -8.182], [-3.785, 4.456, -8.189], [3.768, 4.451, -8.185], [1.252, 4.451, -8.185], [-0.006, 3.57, -8.181], [2.512, 2.676, -6.926], [1.253, 1.785, -6.924], [-2.523, 2.673, -6.924], [-1.264, 5.346, -6.923], [-0.004, 6.237, -6.928], [1.253, 5.343, -6.923], [-0.007, 2.675, -6.922], [-1.264, 1.783, -6.925], [-0.004, 0.002, -5.667], [-0.004, 3.562, -5.664], [1.255, 4.451, -5.665], [2.513, 3.561, -5.666], [-1.261, 4.456, -5.667], [-3.78, 4.454, -5.666], [-2.52, 3.564, -5.666], [3.772, 4.453, -5.667], [-0.003, 6.233, -4.408], [-0.005, 2.67, -4.406], [1.255, 1.782, -4.406], [-1.262, 5.341, -4.405], [2.515, 2.672, -4.407], [1.255, 5.341, -4.406], [-1.264, 1.78, -4.405], [-2.522, 2.671, -4.408], [-2.518, 3.561, -3.147], [1.259, 4.451, -3.147], [0.0, 0.0, -3.147], [-1.259, 4.451, -3.147], [0.0, 3.561, -3.147], [-1.259, 0.89, -3.147], [2.518, 3.561, -3.147], [1.259, 0.89, -3.147], [-1.259, 5.341, -1.888], [-2.518, 2.67, -1.888], [1.259, 1.78, -1.888], [0.0, 6.231, -1.888], [1.259, 5.341, -1.888], [0.0, 2.67, -1.888], [-1.259, 1.78, -1.888], [2.518, 2.67, -1.888], [0.0, 0.0, -0.629], [-1.259, 4.451, -0.629], [2.518, 3.561, -0.629], [1.259, 0.89, -0.629], [-2.518, 3.561, -0.629], [1.259, 4.451, -0.629], [0.0, 3.561, -0.629], [-1.259, 0.89, -0.629], [1.259, 1.78, 0.629], [0.0, 6.231, 0.629], [-1.259, 1.78, 0.629], [2.518, 2.67, 0.629], [-1.259, 5.341, 0.629], [-2.518, 2.67, 0.629], [1.259, 5.341, 0.629], [0.0, 2.67, 0.629], [2.518, 3.561, 1.888], [1.259, 0.89, 1.888], [0.0, 3.561, 1.888], [-1.259, 0.89, 1.888], [0.0, 0.0, 1.888], [-1.259, 4.451, 1.888], [-2.518, 3.561, 1.888], [1.259, 4.451, 1.888], [-1.259, 1.78, 3.147], [2.518, 2.67, 3.147], [1.259, 5.341, 3.147], [0.0, 2.67, 3.147], [1.259, 1.78, 3.147], [0.0, 6.231, 3.147], [-1.259, 5.341, 3.147], [-2.518, 2.67, 3.147], [-1.26, 4.45, 4.405], [-3.776, 4.449, 4.404], [0.0, 0.0, 4.406], [3.778, 4.451, 4.407], [1.26, 4.449, 4.405], [-2.517, 3.56, 4.405], [2.52, 3.56, 4.406], [-0.001, 3.561, 4.405], [1.258, 1.778, 5.662], [0.001, 6.23, 5.663], [-1.259, 1.782, 5.664], [-1.259, 5.341, 5.662], [2.517, 2.67, 5.664], [-2.519, 2.669, 5.662], [1.259, 5.338, 5.665], [0.0, 2.671, 5.663], [-1.258, 0.891, 6.922], [-3.776, 4.45, 6.92], [-5.035, 3.559, 6.921], [-1.259, 4.449, 6.919], [-2.519, 3.558, 6.92], [0.0, 3.557, 6.923], [1.259, 4.449, 6.922], [2.519, 3.559, 6.923], [-1.26, 1.782, 8.184], [-0.001, 2.663, 8.181], [-1.258, 5.34, 8.182], [1.259, 1.782, 8.179], [1.259, 5.344, 8.182], [-0.001, 6.226, 8.183], [-2.517, 2.666, 8.183], [2.518, 2.666, 8.184], [0.001, 3.573, 9.414], [0.001, 0.02, 9.41], [1.259, 4.431, 9.414], [-2.521, 3.579, 9.412], [-1.258, 4.426, 9.412], [-3.778, 4.436, 9.41], [3.779, 4.428, 9.413], [2.52, 3.578, 9.416], [-1.246, 1.469, 10.33], [2.511, 2.974, 10.332], [0.01, 2.978, 10.332], [-1.262, 5.017, 10.332], [1.255, 5.031, 10.329], [0.005, 6.551, 10.331], [-2.525, 2.993, 10.336], [1.256, 1.458, 10.333], [1.202, 1.599, 13.262], [3.312, 3.899, 13.278], [-0.836, 3.986, 13.891], [-3.838, 2.912, 14.138], [-0.46, 6.445, 15.938], [1.534, 1.74, 16.172], [2.538, 5.4, 16.703], [-0.496, 4.229, 16.969], [-2.144, 4.28, 18.774], [-0.1, 6.664, 18.947], [0.898, 3.221, 19.568], [-2.095, 2.046, 19.743], [1.294, 5.658, 21.545], [-1.74, 4.487, 21.815]]}}], "notes_on_the_results": {"notes": ["at hole barriers under 0.59 eV the Fermi level is inside r²SCAN's own valence band, whose holes may hold the barrier up"]}, "run_times": ["structure search with the learned potential PET-MAD, 2 runs (164 to 228 atoms): 1,053 to 1,755 s each on 16 vCPUs (AMD EPYC).", "r²SCAN relaxation in our DFT code, 2 runs (164 to 228 atoms): 113 to 250 s each on 16 vCPUs (AMD EPYC).", "r²SCAN single point in our DFT code, 2 runs (164 to 228 atoms): 141 to 285 s each on 16 vCPUs (AMD EPYC)."]}